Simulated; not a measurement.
{"formula": "La2PtCu3Ga4", "space_group": "P-4m2", "property": "plasma frequency and Fermi velocity", "method": {"name": "r²SCAN", "program": "The DFT code and BoltzTraP2 26.3.1", "known_error": "In our tests on 28 metals, its plasma frequencies missed the measured ones by 13% in the median and were mostly too high, most of all in the magnets Fe and FeSn, at 1.7 and 2.6 times the measured."}, "notes": ["BoltzTraP2 interpolated the bands from 1768 irreducible k-points. The sums over the Fermi surface are at 300 K, without spin–orbit coupling. The plasma frequency is Drude's, unscreened. All electrons are taken to have one mean free path λ, which isn't calculated. Correlations that make electrons heavier are left out."], "structure": {"cell": {"a": 4.283, "c": 10.14}, "sites": [["La", "2g", 0, 0.5, 0.2517], ["Pt", "1a", 0, 0, 0], ["Cu", "1b", 0.5, 0.5, 0], ["Cu", "2g", 0, 0.5, 0.6268], ["Ga", "1c", 0.5, 0.5, 0.5], ["Ga", "1d", 0, 0, 0.5], ["Ga", "2g", 0, 0.5, 0.8697]], "relaxed_in": "r²SCAN", "starting_structure": "a calculated one from the Alexandria database"}, "values": {"plasma_frequency_eV": 4.37, "rms_fermi_velocity_1e5_m_per_s": 4.68, "resistivity_times_mean_free_path_1e-16_ohm_m2": 12.7, "lowest_plasma_frequency_eV": 3.19, "highest_plasma_frequency_eV": 4.85, "resistivity_times_mean_free_path_along_best_axis_1e-16_ohm_m2": 10.3, "resistivity_times_mean_free_path_along_worst_axis_1e-16_ohm_m2": 23.7}, "ground_state": {"method": "r²SCAN", "program": "dft", "energy_above_hull_meV_per_atom": 33, "magnetic_order": "none"}, "notes_on_the_results": {"notes": ["The plasma frequency is 4.85 eV in the ab plane and 3.19 along c, with a root mean square of 4.37. On their own k-mesh, these sums have 0.62 states per eV and atom at the Fermi level.", "The resistivity times λ is 10.3 × 10⁻¹⁶ Ω m² in the ab plane and 23.7 along c, with a harmonic mean of 12.7."]}, "run_times": {"this_property": ["r²SCAN single point with band energies (10 atoms, 256 k-points, bands at 50 k-points): 39 s on 4 vCPUs (AMD EPYC).", "r²SCAN single point with band energies, 9 runs (10 atoms, 256 k-points): from 18 s (bands at 126 k-points) to 42 s (bands at 884 k-points) on 16 vCPUs (AMD EPYC), summing to 4.4 min.", "BoltzTraP2, band interpolation and Boltzmann transport, 5 runs (10 atoms, 7 bands): from 4 s (126 irreducible k-points) to 25 s (1,768 irreducible k-points) on 4 vCPUs (AMD EPYC), summing to 46 s.", "Together these used 76 vCPU-minutes."]}}